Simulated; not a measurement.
{"film": "phosphosilicate glass with one P to eight Si", "guest": "Hf", "method": "Plane-wave PAW DFT in our DFT code, at Γ, in fixed periodic cells with one added atom of the guest. Many starts were proposed by a learned potential, and r²SCAN found every structure here, with a cutoff of 330 eV, coarse grids and a held total spin. Energies are single points at those structures, with a free spin and the program's search for lower electronic states, in r²SCAN, r²SCAN+rVV10 and PBEsol at 570 eV, and in HSE06 and DD-PBE0 at 510 eV. (The cutoffs are smooth, and the program's warnings quote their upper ends, 10% higher.) Another method may prefer another site, spin or path than r²SCAN's. DD-PBE0 is PBE0 with 1/ε∞ of exact exchange, here 0.46. A full shell with a wide gap was tested for a magnetic state only in r²SCAN. There is no spin–orbit coupling, and no thermal or zero-point term. A cell's highest filled and lowest empty Kohn–Sham levels are given where they lie at the guest, shifted for its images, which can put them outside the gap.", "cells": "The film is modelled by 5 periodic cells, with no surface, which were chosen from 12 for a low energy and a wide gap. Each was built from chosen groups, with no dangling bond, by Wooten, Winer and Weaire's bond switching on our own rough springs, at a chosen 2.2 g/cm³, so its chemistry is assumed, and a deposited film has more defects. The learned potential PET-MAD-S 1.6 then relaxed each, with or without a brief anneal, and kept whichever of 50 or more local disturbances lowered it, and r²SCAN+rVV10 relaxed it to zero stress. This record uses 3 of them.", "check_against_measurements": "We found no measured energy of solution or charge level to check these against. Ten ions' bonds in silica, two silicate glasses and As₂Se₃ were a mean of 3.7% from those in X-ray absorption, and mostly too long, which missed our mark of 3%. The measured ions have compensating charges nearby, which these lack, and six are in a glass of another composition.", "known_errors": "Cells scatter by a median 0.14 eV, and in 10 trials another seed's first search moved the stablest energy by a mean of 0.15 eV (each about 6% of a typical one), and at worst by 0.65 eV. In cells four times as large, 9 energies at charge +1 moved by a mean of 0.02 eV (about 1%), 16 at +2 by 0.10 eV (2%), and 10 at higher charges by 0.25 eV (5%), and at worst by 0.53 eV. About a tenth of charged sites have a potential that is centred away from the guest, and can be further off. VASP's r²SCAN, at the same structures, differed from 21 energies of solution by a mean of 0.04 eV (1.5%). A search twice as hard found a site over 0.1 eV lower for 16 of 81 charges, and ended that much higher for 3. Real films have rarer and deeper sites, and other defects, than a few small cells do, and their density may differ.", "film_alone": {"atoms_in_a_cell": {"Si": 32, "P": 4, "O": 74}, "density_g_per_cm3": 2.31, "r²SCAN_permittivity_at_Γ_as_a_median_of_three_cells": {"static": 4.0, "optical": 2.19}, "gap_at_Γ_eV": {"r²SCAN": 6.0, "r²SCAN+rVV10": 5.88, "PBEsol": 5.3, "HSE06": 7.1, "DD-PBE0": 10.04}}, "definitions": "An energy of solution is that of moving one atom from its own crystal (hcp Hf, relaxed in each semilocal method on a dense mesh), or from the vacuum, to the lowest site found in a cell. Any electrons go to or from the middle of that method's gap. A real contact sets another Fermi level, and each eV higher adds the charge × 1 eV, so a negative energy needn't mean that the metal dissolves. A charge is the whole cell's, and needn't be the guest's oxidation state. Its images are corrected by Kumagai and Oba's scheme. Charges from 0 to +3 were tried. A learned potential relaxed over 100 starts in a cell, in its voids and its bonds, and at each charge r²SCAN relaxed the lowest few and some others. The guest replaces no atom, so a slow reaction with the film could end lower. A charge has values only if r²SCAN leaves no loose electron, hole or spin in the film in at least half of the cells, though the film's own bonds may take up or give a pair of electrons. A level under 0 or over the gap lies in a band. Two of the film's atoms count as bonded up to 0.33 Å over their covalent radii's sum, unless both are Si, Ge, B or P and they share two or more N, O or C neighbours. A bond is listed as broken or made only if their distance also changes by over 0.5 Å, and a metal's contacts with metals, Si or Ge aren't listed.", "stablest_charge_at_mid-gap": {"r²SCAN": "0", "r²SCAN+rVV10": "0", "PBEsol": "0", "HSE06": "+1", "DD-PBE0": "+1"}, "its_mean_energy_of_solution_eV": {"from_its_crystal": {"r²SCAN": -1.56, "r²SCAN+rVV10": -1.66, "PBEsol": -0.98}, "from_the_free_atom": {"r²SCAN": -7.92, "r²SCAN+rVV10": -8.35, "PBEsol": -8.04, "HSE06": -7.37, "DD-PBE0": -7.6}}, "references'_moments_μB": {"the_free_atom": 2.0}, "mean_charge_levels_over_the_valence_edge_eV": {"r²SCAN": {"+3/+2": 0.08, "+2/+1": 1.99, "+1/0": 2.76}, "r²SCAN+rVV10": {"+3/+2": 0.09, "+2/+1": 1.98, "+1/0": 2.75}, "PBEsol": {"+3/+2": -0.35, "+2/+1": 1.93, "+1/0": 2.56}, "HSE06": {"+3/+2": 0.93, "+2/+1": 2.94, "+1/0": 3.67}, "DD-PBE0": {"+3/+2": 2.96, "+2/+1": 4.68, "+1/0": 5.46}}, "methods_agree_on": {"the_stablest_charge": false, "the_sign_from_its_crystal": true, "the_sign_from_the_free_atom": true}, "by_charge": {"0": {"mean_from_its_crystal_eV": {"r²SCAN": -1.56, "r²SCAN+rVV10": -1.66, "PBEsol": -0.98}, "mean_from_the_free_atom_eV": {"r²SCAN": -7.92, "r²SCAN+rVV10": -8.35, "PBEsol": -8.04, "HSE06": -7.25, "DD-PBE0": -7.16}, "r²SCAN_lowest_sites": {"cell 1": {"from_its_crystal_eV": -1.96, "film's_bonds_changed": {"broken": {"P–O": 3}}, "neighbours_Å": "O 1.94, O 2.03, O 2.10, O 2.12, O 2.22", "guest's_Bader_charge_e": 2.57, "cell's_moment_μB": 0, "highest_filled_level": {"over_the_film's_valence_edge_eV": 2.54, "share_on_the_guest": 0.15}, "lowest_empty_level": {"over_the_film's_valence_edge_eV": 4.24, "share_on_the_guest": 0.03}, "atoms_within_3.6_Å_of_the_guest_xyz": "O -0.43 -1.82 -0.53; O -1.90 0.64 0.28; O 0.25 1.60 -1.35; O 1.73 0.47 1.13; O -0.11 -0.73 2.09; P 1.34 0.70 -2.08; P 1.24 -0.17 2.42; P -3.06 0.87 -0.70; O -2.40 0.58 -2.13; Si -1.35 -3.04 -0.07; O 3.18 1.44 -0.85"}, "cell 2": {"from_its_crystal_eV": -1.22, "film's_bonds_changed": {"broken": {"P–O": 3}}, "neighbours_Å": "O 1.91, O 1.94, O 1.94, O 1.95", "guest's_Bader_charge_e": 2.66, "cell's_moment_μB": 2.0, "guest's_Hirshfeld_moment_μB": 0.06, "highest_filled_level": {"over_the_film's_valence_edge_eV": 2.56, "share_on_the_guest": 0.02}, "lowest_empty_level": {"over_the_film's_valence_edge_eV": 4.73, "share_on_the_guest": 0.04}, "atoms_within_3.6_Å_of_the_guest_xyz": "O 0.00 -1.45 -1.24; O 1.64 -0.29 1.00; O -1.71 -0.14 0.91; O 0.23 1.65 -1.01; Si 1.02 -1.69 -2.46; P -0.89 2.80 -1.27; Si 2.24 0.46 2.26; Si -2.49 -1.44 1.43; O 2.51 -1.18 -2.04; O -1.35 -2.51 1.94; O 1.73 2.02 2.24"}, "cell 3": {"from_its_crystal_eV": -1.49, "film's_bonds_changed": {"broken": {"P–O": 3}, "made": {"Si–O": 1}}, "neighbours_Å": "O 1.91, O 1.95, O 2.00, O 2.00, O 2.24", "guest's_Bader_charge_e": 2.71, "cell's_moment_μB": 2.0, "guest's_Hirshfeld_moment_μB": 0.07, "highest_filled_level": {"over_the_film's_valence_edge_eV": 2.98, "share_on_the_guest": 0.02}, "lowest_empty_level": {"over_the_film's_valence_edge_eV": 5.12, "share_on_the_guest": 0.06}, "atoms_within_3.6_Å_of_the_guest_xyz": "O 1.23 -1.18 0.85; O -0.53 1.22 1.42; O -1.66 -1.10 0.01; O 1.18 1.29 -0.97; O -0.33 -1.00 -1.98; Si -1.49 -2.21 -1.15; Si 2.09 2.57 -0.73; O -0.30 -3.31 -1.06; Si 2.27 -2.23 1.45; P -1.23 2.20 2.45; Si 0.08 -0.70 -3.52"}}}, "+1": {"mean_from_its_crystal_eV": {"r²SCAN": -1.32, "r²SCAN+rVV10": -1.47, "PBEsol": -0.89}, "mean_from_the_free_atom_eV": {"r²SCAN": -7.68, "r²SCAN+rVV10": -8.16, "PBEsol": -7.95, "HSE06": -7.37, "DD-PBE0": -7.6}, "r²SCAN_lowest_sites": {"cell 1": {"from_its_crystal_eV": -1.78, "charge_correction_in_that_eV": 0.42, "film's_bonds_changed": {"broken": {"P–O": 3}, "made": {"P–O": 1}}, "neighbours_Å": "O 1.90, O 1.97, O 2.02, O 2.11, O 2.13", "guest's_Bader_charge_e": 2.72, "cell's_moment_μB": 1.0, "guest's_Hirshfeld_moment_μB": 0.03, "highest_filled_level": {"over_the_film's_valence_edge_eV": 1.06, "share_on_the_guest": 0.02}, "lowest_empty_level": {"over_the_film's_valence_edge_eV": 3.05, "share_on_the_guest": 0.05}, "atoms_within_3.6_Å_of_the_guest_xyz": "O -0.32 -1.79 -0.54; O -1.76 0.87 0.17; O 0.82 0.72 -1.70; O 0.12 -0.49 2.05; O 1.87 0.59 0.83; P 1.53 0.07 2.22; O -2.18 0.71 -2.23; P -2.92 1.00 -0.86; Si -1.27 -3.04 -0.17; P 1.95 1.18 -2.63"}, "cell 2": {"from_its_crystal_eV": -0.85, "charge_correction_in_that_eV": 0.32, "film's_bonds_changed": {"broken": {"Si–O": 1, "P–O": 3}, "made": {"Si–O": 1, "P–O": 1}}, "neighbours_Å": "O 1.92, O 1.94, O 1.94, O 1.98", "guest's_Bader_charge_e": 2.67, "cell's_moment_μB": 1.0, "guest's_Hirshfeld_moment_μB": 0.07, "highest_filled_level": {"over_the_film's_valence_edge_eV": 2.21, "share_on_the_guest": 0.04}, "lowest_empty_level": {"over_the_film's_valence_edge_eV": 3.99, "share_on_the_guest": 0.07}, "atoms_within_3.6_Å_of_the_guest_xyz": "O 0.31 -1.51 -1.14; O 1.51 -0.05 1.22; O -1.78 -0.28 0.73; O 0.07 1.66 -1.08; P -0.95 1.51 -2.33; Si -2.47 -1.66 1.17; Si 1.39 -2.11 -2.16; O -1.24 -2.66 1.62; Si 2.34 0.36 2.52; O 0.00 0.73 -3.40"}, "cell 3": {"from_its_crystal_eV": -1.32, "charge_correction_in_that_eV": 0.36, "film's_bonds_changed": {"broken": {"Si–O": 1, "P–O": 3}, "made": {"Si–O": 1}}, "neighbours_Å": "O 1.90, O 1.97, O 2.00, O 2.03, O 2.11", "guest's_Bader_charge_e": 2.76, "cell's_moment_μB": 1.0, "guest's_Hirshfeld_moment_μB": 0.02, "highest_filled_level": {"over_the_film's_valence_edge_eV": 1.39, "share_on_the_guest": 0.01}, "lowest_empty_level": {"over_the_film's_valence_edge_eV": 3.22, "share_on_the_guest": 0.02}, "atoms_within_3.6_Å_of_the_guest_xyz": "O 1.17 -1.04 1.08; O 1.16 1.46 -0.63; O -0.23 -0.79 -1.83; O -1.77 -0.94 0.34; O -0.72 1.36 1.44; Si -1.93 -2.28 -0.48; O -0.66 -3.27 -0.53; Si 0.08 -0.49 -3.36; Si 2.04 2.77 -0.44; Si 2.23 -2.08 1.67; O 2.57 -1.80 -1.59; P -1.42 1.89 2.66"}}}, "+2": {"mean_from_its_crystal_eV": {"r²SCAN": -0.31, "r²SCAN+rVV10": -0.51, "PBEsol": -0.17}, "mean_from_the_free_atom_eV": {"r²SCAN": -6.67, "r²SCAN+rVV10": -7.19, "PBEsol": -7.23, "HSE06": -6.76, "DD-PBE0": -7.26}, "r²SCAN_lowest_sites": {"cell 1": {"from_its_crystal_eV": -0.35, "charge_correction_in_that_eV": 1.68, "film's_bonds_changed": {"broken": {"P–O": 2}}, "neighbours_Å": "O 1.99, O 2.01, O 2.06, O 2.13, O 2.25, O 2.26", "guest's_Bader_charge_e": 2.76, "cell's_moment_μB": 0, "lowest_empty_level": {"over_the_film's_valence_edge_eV": 1.83, "share_on_the_guest": 0.07}, "atoms_within_3.6_Å_of_the_guest_xyz": "O -1.89 -0.32 -0.56; O 0.49 -0.82 -1.77; O -0.17 -1.72 1.12; O 1.72 -0.31 1.22; O -0.57 2.13 0.45; O 1.59 1.55 -0.41; P 1.17 -1.58 1.87; Si 0.88 2.94 0.18; P -0.07 -2.07 -2.49; O -0.62 -2.94 -1.32; P -3.05 -0.58 -1.55; O -2.65 1.62 1.75; Si 3.05 1.39 -1.21; Si -2.12 2.79 0.80"}, "cell 2": {"from_its_crystal_eV": 0.21, "charge_correction_in_that_eV": 1.38, "film's_bonds_changed": {"broken": {"Si–O": 1, "P–O": 3}, "made": {"Si–O": 1, "P–O": 1}}, "neighbours_Å": "O 1.90, O 1.92, O 1.92, O 2.06", "guest's_Bader_charge_e": 2.71, "cell's_moment_μB": 0, "lowest_empty_level": {"over_the_film's_valence_edge_eV": 1.59, "share_on_the_guest": 0.02}, "atoms_within_3.6_Å_of_the_guest_xyz": "O 0.30 -1.44 -1.20; O -1.79 -0.24 0.65; O 1.51 0.02 1.18; O -0.19 1.66 -1.20; Si -2.50 -1.62 1.11; O -1.25 -2.60 1.55; P -0.60 1.88 -2.65; Si 1.40 -2.08 -2.20; Si 2.35 0.44 2.49; O -0.09 0.65 -3.42"}, "cell 3": {"from_its_crystal_eV": -0.78, "charge_correction_in_that_eV": 1.6, "film's_bonds_changed": {"broken": {"Si–O": 1, "P–O": 1}, "made": {"Si–O": 1}}, "neighbours_Å": "O 1.92, O 1.97, O 2.01, O 2.28, O 2.34, O 2.38", "guest's_Bader_charge_e": 2.73, "cell's_moment_μB": 0, "highest_filled_level": {"over_the_film's_valence_edge_eV": -1.1, "share_on_the_guest": 0.02}, "lowest_empty_level": {"over_the_film's_valence_edge_eV": 3.63, "share_on_the_guest": 0.54}, "atoms_within_3.6_Å_of_the_guest_xyz": "O 1.82 0.60 -0.12; O 0.12 -1.28 -1.49; O 0.06 -0.14 2.00; O -0.82 -1.97 0.81; O -2.05 0.76 -0.84; O -0.47 2.33 0.10; P 0.08 -1.69 2.33; Si -1.50 2.29 -1.22; O 1.49 -2.11 1.66; Si 0.65 -1.40 -3.01; Si 2.85 1.83 0.00; O -0.50 2.32 -2.46; Si -3.47 0.14 -0.17; Si -1.10 -3.36 0.01"}}}, "+3": {"mean_from_its_crystal_eV": {"r²SCAN": 2.61, "r²SCAN+rVV10": 2.34, "PBEsol": 2.84}, "mean_from_the_free_atom_eV": {"r²SCAN": -3.75, "r²SCAN+rVV10": -4.34, "PBEsol": -4.22, "HSE06": -4.14, "DD-PBE0": -5.2}, "r²SCAN_lowest_sites": {"cell 1": {"from_its_crystal_eV": 3.29, "charge_correction_in_that_eV": 3.45, "film's_bonds_changed": {"broken": {"Si–O": 3}, "made": {"Si–O": 2}}, "neighbours_Å": "O 1.93, O 1.94, O 1.97, O 2.12, O 2.75", "guest's_Bader_charge_e": 2.77, "cell's_moment_μB": 1.0, "guest's_Hirshfeld_moment_μB": 0.02, "highest_filled_level": {"over_the_film's_valence_edge_eV": -1.33, "share_on_the_guest": 0.02}, "lowest_empty_level": {"over_the_film's_valence_edge_eV": 1.47, "share_on_the_guest": 0.06}, "atoms_within_3.6_Å_of_the_guest_xyz": "O 0.03 1.29 1.43; O -1.70 0.10 -0.94; O -0.79 -1.31 1.25; O 1.57 1.09 -0.93; O 0.55 -2.31 -1.38; Si -2.31 -1.19 1.81; Si -3.11 -0.68 -1.07; O -2.76 0.35 2.03; O 0.69 -0.59 -3.34; Si 0.51 1.97 2.81; P 1.94 2.19 -1.90"}, "cell 2": {"from_its_crystal_eV": 2.26, "charge_correction_in_that_eV": 3.0, "film's_bonds_changed": {"broken": {"Si–O": 2}, "made": {"Si–O": 2}}, "neighbours_Å": "O 1.96, O 1.98, O 2.14, O 2.32, O 2.68, O 2.96", "guest's_Bader_charge_e": 2.22, "cell's_moment_μB": 1.0, "guest's_Hirshfeld_moment_μB": 0.73, "highest_filled_level": {"over_the_film's_valence_edge_eV": 1.21, "share_on_the_guest": 0.66}, "lowest_empty_level": {"over_the_film's_valence_edge_eV": 3.24, "share_on_the_guest": 0.35}, "atoms_within_3.6_Å_of_the_guest_xyz": "O -1.59 1.09 0.38; O -0.36 -0.40 -1.91; O 0.80 0.82 1.81; O 1.15 -1.89 0.69; O 2.66 -0.18 -0.24; O -2.47 -1.62 -0.20; P 0.30 2.15 2.30; Si 2.80 -1.59 0.58; O -1.07 -2.56 1.90; Si -2.41 1.77 1.58; Si 0.52 -2.72 2.02; Si -0.08 -0.02 -3.43; O 0.43 3.22 1.17; Si 3.19 1.26 -0.90"}, "cell 3": {"from_its_crystal_eV": 2.29, "charge_correction_in_that_eV": 3.51, "film's_bonds_changed": {"broken": {"Si–O": 1}, "made": {"Si–O": 1}}, "neighbours_Å": "O 2.02, O 2.09, O 2.27, O 2.31, O 2.34", "guest's_Bader_charge_e": 2.29, "cell's_moment_μB": 1.0, "guest's_Hirshfeld_moment_μB": 0.79, "highest_filled_level": {"over_the_film's_valence_edge_eV": 0.4, "share_on_the_guest": 0.7}, "lowest_empty_level": {"over_the_film's_valence_edge_eV": 1.99, "share_on_the_guest": 0.68}, "atoms_within_3.6_Å_of_the_guest_xyz": "O -1.04 0.18 1.72; O 1.57 0.61 1.24; O 1.37 1.08 -1.45; O -0.56 -0.21 -2.24; O -1.14 -2.04 0.08; O -0.39 2.99 0.25; O 1.37 -2.70 -0.18; Si 0.52 0.93 -2.89; P -1.01 -0.80 2.89; O 0.41 -1.39 3.03; Si -0.08 -3.38 0.03; P 2.59 1.72 1.45; Si 3.06 1.04 -1.29; Si -2.55 -2.22 1.02"}}}}, "doubts": ["Some of these results are doubtful; see the notes after them."], "notes_on_the_results": {"doubts": ["No lower charge than the stablest was tried."]}, "run_times": ["the guest's starting places, by geometry alone, 3 runs: 9 to 13 s each on 4 vCPUs (AMD EPYC 9755).", "relaxations with a learned potential, and not DFT, 24 runs (111 atoms): 6 to 33 s each on one shared H100.", "relaxations at each charge, in r²SCAN at the searches' cutoff, in our DFT code, 3 runs (111 atoms): 157 to 202 s each on one H100.", "single points in r²SCAN, then r²SCAN+rVV10, then PBEsol, with the search for lower states, in our DFT code, 15 runs (110 to 111 atoms): 50 to 500 s each on 8 vCPUs (AMD EPYC, AMD EPYC 9755).", "single points in HSE06, then DD-PBE0, with the search for lower states, in our DFT code, 3 runs (110 atoms): 14 to 17 s each on one H200.", "single points in HSE06, then DD-PBE0, with the search for lower states, in our DFT code, 12 runs (111 atoms): 26 to 50 s each on one H100.", "relaxations of the film with the guest taken out, in r²SCAN at the searches' cutoff, in our DFT code, 3 runs (110 atoms): 574 to 1,342 s each on 4 vCPUs (AMD EPYC 9755).", "single points in r²SCAN, with the search for lower states, in our DFT code, 3 runs (110 atoms): 45 to 211 s each on 8 vCPUs (AMD EPYC 9755).", "the free atom in r²SCAN, in our DFT code (1 atoms): 132 s on 8 vCPUs (AMD EPYC).", "the free atom in r²SCAN+rVV10, in our DFT code (1 atoms): 177 s on 8 vCPUs (AMD EPYC).", "the free atom in PBEsol, in our DFT code (1 atoms): 54 s on 8 vCPUs (AMD EPYC).", "the free atom in HSE06, in our DFT code (1 atoms): 108 s on 8 vCPUs (AMD EPYC).", "the free atom in DD-PBE0, in our DFT code (1 atoms): 208 s on 8 vCPUs (AMD EPYC 9755).", "the guest's own crystal, relaxed in r²SCAN, in our DFT code (2 atoms): 23 s on 8 vCPUs (AMD EPYC).", "the guest's own crystal, relaxed in r²SCAN+rVV10, in our DFT code (2 atoms): 26 s on 8 vCPUs (AMD EPYC).", "the guest's own crystal, relaxed in PBEsol, in our DFT code (2 atoms): 13 s on 8 vCPUs (AMD EPYC)."]}